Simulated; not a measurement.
{"formula": "BeO", "space_group": "P6_3mc", "property": "a dopant's or impurity's charge states, levels and formation energy", "of": {"defect": "Cd on Be's site"}, "series": ["Guests on Be's site in BeO (P6_3mc)", "Cd on Be's site in different crystals"], "results": {"r²SCAN": {"method": {"name": "r²SCAN supercell at one k-point, searched from several starting structures in PBEsol, corrected for its size, and set against HSE06's band edges, with the energies of the states that are stable or nearly so from a larger supercell of 224 atoms", "program": "VASP 6.6.1 for the supercells and the alignment of the band edges, and our DFT code for the host's permittivities, gap in HSE06 and competing phases, with our own scripts for the search, the relaxations and the size correction", "known_error": "As it's run here, against 16 measured levels of s and p elements on a site (12 in Si or Ge), this method was 0.09 eV off on average, or 7% of the gap (34% at worst), where guessing mid-gap is 31% off. That passed our mark. It gave no value for 2 more. The tests of the method as it's run here weren't blind: the calculation, and our rules for which values count, were refined after results on those cases had been seen, though nothing was fitted to them. Localised holes have come out as much as 0.8 eV too deep, which for Zn in Ga₂O₃ was 108% of the measured depth. Formation energies were checked only for 8 interstitial 3d metals in Si, and were 0.43 eV (16%) from measured ones on average, and mostly too low.", "formation_energies": "They are VASP's, all lowered by 0.25 eV, which is our DFT code's difference from it on single points at a charge of 0, each with its own elements. That is because VASP's PAW files here are lighter."}, "values": {"host_band_gap_in_HSE06_eV": 9.56, "stable_charges": [1, 0, -1, -2], "further_charges_may_be_stable": true, "transition_levels": [{"charges": "+1/0", "rests_on": "the carrier's orbital in the distorted cell without it, which avoids self-interaction", "above_valence_band_eV": 1.04, "below_conduction_band_eV": 8.53, "kind": "hole localised at the defect"}, {"charges": "0/-1", "above_valence_band_eV": 8.1, "below_conduction_band_eV": 1.47}, {"charges": "-1/-2", "above_valence_band_eV": 8.25, "below_conduction_band_eV": 1.31}], "formation_energy_with_fermi_level_at_valence_band_top_eV": {"+1": 2.16, "0": 3.19, "-1": 11.29, "-2": 19.54}, "formation_energy_with_fermi_level_in_mid_gap_eV": 3.19, "growth_for_these_energies": {"favours_the_defect": "most", "chemical_potentials_from_elements_at_0_K_eV": {"Cd": -1.42, "Be": -4.85}, "in_equilibrium_with": ["solid CdO from the Materials Project"]}, "unpaired_electrons": {"+1": 1, "0": 0, "-1": 1, "-2": 0}, "capture_of_a_carrier": {"charge_before": -1, "captures": "hole", "zero_phonon_line_eV": 8.1, "relaxation_energy_eV": 1.28, "mean_phonon_energy_meV": 95, "huang_rhys_factor": 13.5, "classical_barrier_to_nonradiative_capture_eV": 9.04, "emission_peak_if_radiative_eV": 6.81, "emission_width_at_300_K_eV": 0.84}}, "bader_charges": {"method": "Bader's partition of r²SCAN's density in our DFT code, on VASP's structures and spins, in units of e. They are usually much smaller than formal charges.", "by_the_cell's_charge": {"0": {"guest": 1.23, "atom_that_it_replaces": 1.76, "nearest_neighbours": [{"element": "O", "count": 4, "mean_charge": -1.63, "in_the_perfect_crystal": -1.76}]}, "−1": {"guest": 0.72, "atom_that_it_replaces": 1.76, "nearest_neighbours": [{"element": "O", "count": 4, "mean_charge": -1.69, "in_the_perfect_crystal": -1.76}]}, "−2": {"guest": 0.14, "atom_that_it_replaces": 1.76, "nearest_neighbours": [{"element": "Be", "count": 1, "mean_charge": 1.75, "in_the_perfect_crystal": 1.76}, {"element": "O", "count": 4, "mean_charge": -1.74, "in_the_perfect_crystal": -1.76}]}}}, "second_code": {"method": "Our DFT code repeated the stable states in r²SCAN as single points on VASP's structures and spins, with its own PAW files and its own energies of the elements. It then searched each for a lower electronic state, with the spin free and the atoms held. The structures, the band edges, any change in a larger supercell and any hydrogen-like estimate are taken from the first calculation, so those aren't checked. For a localised carrier only the closed shell at its structure was repeated, since its energy is taken from that.", "levels_above_valence_band": {"(+1/0)": {"VASP_eV": 1.04, "dft_eV": 1.02, "difference_as_percent_of_the_gap": -0.2}, "(0/−1)": {"VASP_eV": 8.1, "dft_eV": 8.14, "difference_as_percent_of_the_gap": 0.4}, "(−1/−2)": {"VASP_eV": 8.25, "dft_eV": 8.28, "difference_as_percent_of_the_gap": 0.3}}, "formation_energy_from_the_elements_in_mid_gap": {"VASP_eV": 6.88, "dft_eV": 6.63, "difference_as_percent": -3.6}, "search_by_charge": {"0": "It found no state more than 0.05 eV lower.", "−1": "It found no state more than 0.05 eV lower.", "−2": "It found no state more than 0.05 eV lower."}}, "g0w0": {"method": "Our DFT code ran G₀W₀ from r²SCAN, without spin–orbit coupling, on the host's own cell, with a k-mesh of 5×5×3, and on the defect's closed shells, with the supercell's 104 sites and one k-point. A closed shell's quasiparticle gives the level with the atoms held, and our own code corrects that for the cell's size, taking its charge as a point. VASP's energy of the relaxation that follows is added where an electron leaves, and subtracted where one arrives. A level that takes several electrons at once is the mean of its steps. These levels weren't converged in the cell's size or checked against measurements, and a d or f level can depend strongly on the functional from which G₀W₀ starts.", "host's_gap_eV": 11.27, "levels": {"(0/−1)": {"r²SCAN's_level_as_percent_of_HSE06's_gap": 85, "G₀W₀'s_level_above_its_valence_band_eV": 9.0, "as_percent_of_its_gap": 80, "steps": [{"from_charge": 0, "to_charge": -1, "G₀W₀'s_level_with_the_atoms_held_eV": 10.15, "r²SCAN's_relaxation_energy_eV": 1.09, "change_in_a_larger_supercell_eV": -0.07}]}, "(−1/−2)": {"r²SCAN's_level_as_percent_of_HSE06's_gap": 86, "G₀W₀'s_level_above_its_valence_band_eV": 9.06, "as_percent_of_its_gap": 80, "steps": [{"from_charge": -2, "to_charge": -1, "G₀W₀'s_level_with_the_atoms_held_eV": 7.93, "r²SCAN's_relaxation_energy_eV": 1.23, "change_in_a_larger_supercell_eV": -0.1}]}}}}, "HSE06": {"method": {"name": "HSE06 supercell at one k-point, with the atoms relaxed from where r²SCAN left them after a search in PBEsol, and corrected for its size, with r²SCAN's changes of energy in a larger supercell of 224 atoms", "program": "Our DFT code, after the semilocal runs in VASP 6.6.1, with our own scripts for the search, the relaxations and the size correction", "known_error": "As it's run here, against 18 measured levels of s and p elements on a site (13 in Si or Ge), this method was 0.08 eV off on average, or 9% of the gap (36% at worst), and mostly too high, where guessing mid-gap is 32% off. That passed our mark. The tests of the method as it's run here weren't blind: the calculation, and our rules for which values count, were refined after results on those cases had been seen, though nothing was fitted to them. It usually binds a localised hole less deeply than the study in r²SCAN does."}, "values": {"host_band_gap_eV": 9.56, "stable_charges": [1, 0, -1, -2], "transition_levels": [{"charges": "+1/0", "above_valence_band_eV": 0.3, "below_conduction_band_eV": 9.27}, {"charges": "0/-1", "above_valence_band_eV": 8.07, "below_conduction_band_eV": 1.5}, {"charges": "-1/-2", "above_valence_band_eV": 8.15, "below_conduction_band_eV": 1.42}], "capture_of_a_carrier": {"charge_before": -1, "captures": "hole", "zero_phonon_line_eV": 8.07, "relaxation_energy_eV": 1.26, "mean_phonon_energy_meV": 97, "huang_rhys_factor": 13.1, "classical_barrier_to_nonradiative_capture_eV": 9.15, "emission_peak_if_radiative_eV": 6.8, "emission_width_at_300_K_eV": 0.84}}}, "DD-RSH-CAM": {"method": {"name": "DD-RSH-CAM supercell at one k-point, with the atoms relaxed from where r²SCAN left them after a search in PBEsol, and corrected for its size, with r²SCAN's changes of energy in a larger supercell of 224 atoms", "program": "Our DFT code, after the semilocal runs in VASP 6.6.1, with our own scripts for the search, the relaxations and the size correction", "known_error": "As it's run here, against 16 measured levels of s and p elements on a site (13 in Si or Ge), this method was 0.10 eV off on average, or 10% of the gap (42% at worst), and mostly too high, where guessing mid-gap is 31% off. That passed our mark. It gave no value for 2 more. The tests of the method as it's run here weren't blind: the calculation, and our rules for which values count, were refined after results on those cases had been seen, though nothing was fitted to them. Localised holes have come out over 1 eV too deep, which for Li in MgO is over 150% of the measured depth."}, "values": {"host_band_gap_eV": 11.66, "stable_charges": [2, 1, 0, -1, -2], "transition_levels": [{"charges": "+2/+1", "above_valence_band_eV": 0.8, "below_conduction_band_eV": 10.86}, {"charges": "+1/0", "above_valence_band_eV": 1.54, "below_conduction_band_eV": 10.13}, {"charges": "0/-1", "above_valence_band_eV": 9.65, "below_conduction_band_eV": 2.01}, {"charges": "-1/-2", "above_valence_band_eV": 9.69, "below_conduction_band_eV": 1.97}], "capture_of_a_carrier": {"charge_before": -1, "captures": "hole", "zero_phonon_line_eV": 9.65, "relaxation_energy_eV": 1.32, "mean_phonon_energy_meV": 99, "huang_rhys_factor": 13.4, "classical_barrier_to_nonradiative_capture_eV": 13.14, "emission_peak_if_radiative_eV": 8.33, "emission_width_at_300_K_eV": 0.87}}}}, "agreement": "The functionals r²SCAN, HSE06 and DD-RSH-CAM agree that this defect can turn positive (a donor level) or negative (an acceptor level), but not on its charges: in r²SCAN and HSE06 it is stable at a charge of +1, 0, −1 and −2; in DD-RSH-CAM at +2, +1, 0, −1 and −2. A level counts here however deep it is, and needn't dope the crystal. In r²SCAN a state at a disputed charge isn't counted, so that difference may not be real. Further charges may be stable in r²SCAN. Of the levels that can be compared, (+1/0) differs most: r²SCAN, HSE06 and DD-RSH-CAM put it 11%, 3% and 13% of the way up their gaps, and differ by 10% of the gap. These results aren't independent: the hybrids start from r²SCAN's structures and spins, or from each other's, and try no other charge, and r²SCAN takes HSE06's band edges.", "formation_energy_from_the_elements_in_mid_gap": {"about": "The guest comes from its element at 0 K, and any atom that it replaces returns to its own, so no compound limits their chemical potentials. The Fermi level is in the middle of HSE06's gap, and each method has its own lowest charge there. The elements have r²SCAN's structures and magnetic orders in each method, but for weak moments and moves worth under 0.05 eV, and any change that r²SCAN found in a larger supercell is added in each. Unless it's noted otherwise, the r²SCAN and rev-vdW-DF2 values are VASP's, shifted by our DFT code's difference from it on single points in r²SCAN. The HSE06 value comes from the same code and supercells as its levels, with no dispersion forces. The rev-vdW-DF2 value comes from single points in VASP on r²SCAN's structures and spins, at each charge within 0.5 eV of the lowest in r²SCAN. HSE06's and rev-vdW-DF2's formation energies haven't been checked against measurements. The shift of VASP's values is 0.25 eV downwards.", "r²SCAN": {"program": "VASP, shifted towards our DFT code", "charge": 0, "energy_eV": 6.63}, "HSE06": {"program": "our DFT code", "charge": 0, "energy_eV": 6.66, "by_charge_with_fermi_level_at_valence_band_top_eV": {"+1": 6.36, "0": 6.66, "−1": 14.73, "−2": 22.87}}, "rev-vdW-DF2": {"program": "VASP, shifted towards our DFT code", "charge": 0, "energy_eV": 6.8}, "agreement": {"on_the_sign": "they agree", "spread_eV": 0.17, "spread_as_percent_of_the_mean_size": 3}}, "explaining_quantities": {"about": "These are for the first supercell, and the charges that came out stable, except those whose energy is only an estimate. Each functional relaxes from the last one's structure, and stops once it's predicted to gain under 8 meV more (16 in r²SCAN, after its first step), so distances may be a few hundredths of an Å off its own minimum, or still the last one's. One k-point can split bonds that should be equal, by as much as 6% for a soft centre in a narrow gap, and so a splitting of that size doesn't show a real distortion. A guest's move off its site may be false too. Orbitals are Kohn–Sham ones at the supercell's one k-point, which misses the band edges, and count from that functional's own valence-band top with no correction for the cell's charge, so they aren't transition levels. The nearest atoms needn't all be bonded.", "host_band_edges_on_r²SCAN's_structure_with_the_mean_potentials_aligned": {"r²SCAN": {"valence_band_top_eV": 0.0, "conduction_band_bottom_eV": 8.57}, "HSE06": {"valence_band_top_eV": -0.89, "conduction_band_bottom_eV": 8.67}}, "host_static_permittivity_in_r²SCAN_principal_values": [6.7, 6.7, 7.5], "r²SCAN": {"moments_and_shares": "within VASP's atomic spheres", "nearest_atoms_of_the_replaced_atom_Å": {"O": [1.64, 1.64, 1.64, 1.65]}, "by_charge": {"+1": {"nearest_atoms_Å": {"O": [2.01, 2.01, 2.02, 2.05]}, "guest_off_its_site_Å": 0.09, "largest_move_of_a_host_atom_Å": 0.4, "percent_of_the_trapped_carrier_on_the_guest": 19}, "0": {"no_atom_moved_in_this_functional": true, "nearest_atoms_Å": {"O": [2.03, 2.04, 2.04, 2.04]}, "guest_off_its_site_Å": 0.01, "largest_move_of_a_host_atom_Å": 0.4, "the_cell's_moment_μB": 0, "highest_filled_orbital": {"eV": 0.28, "percent_on_the_guest": 15}, "lowest_empty_orbital": {"eV": 7.4, "percent_on_the_guest": 35}}, "-1": {"nearest_atoms_Å": {"O": [2.12, 2.12, 2.13, 2.18]}, "guest_off_its_site_Å": 0.06, "largest_move_of_a_host_atom_Å": 0.59, "the_cell's_moment_μB": 1, "moment_on_the_guest_μB": 0.25, "highest_filled_orbital": {"eV": 6.49, "percent_on_the_guest": 41}, "lowest_empty_orbital": {"eV": 7.33, "percent_on_the_guest": 39}}, "-2": {"nearest_atoms_Å": {"O": [2.19, 2.19, 2.21, 2.38], "Be": [2.62, 2.68, 2.69, 2.7, 2.7, 2.72, 2.73]}, "guest_off_its_site_Å": 0.12, "largest_move_of_a_host_atom_Å": 0.84, "the_cell's_moment_μB": 0, "highest_filled_orbital": {"eV": 6.16, "percent_on_the_guest": 42}, "lowest_empty_orbital": {"eV": 9.08, "percent_on_the_guest": 17}}}}, "HSE06": {"moments_and_shares": "Hirshfeld's and Voronoi's, in our DFT code", "nearest_atoms_of_the_replaced_atom_Å": {"O": [1.64, 1.64, 1.64, 1.65]}, "by_charge": {"+1": {"nearest_atoms_Å": {"O": [2.0, 2.0, 2.02, 2.06]}, "guest_off_its_site_Å": 0.08, "largest_move_of_a_host_atom_Å": 0.39, "the_cell's_moment_μB": 1, "moment_on_the_guest_μB": 0.11, "highest_filled_orbital": {"eV": 0.05, "percent_on_the_guest": 8}, "lowest_empty_orbital": {"eV": 1.04, "percent_on_the_guest": 13}}, "0": {"nearest_atoms_Å": {"O": [2.03, 2.03, 2.03, 2.03]}, "guest_off_its_site_Å": 0.01, "largest_move_of_a_host_atom_Å": 0.39, "the_cell's_moment_μB": 0, "highest_filled_orbital": {"eV": 0.22, "percent_on_the_guest": 11}, "lowest_empty_orbital": {"eV": 8.61, "percent_on_the_guest": 28}}, "-1": {"nearest_atoms_Å": {"O": [2.1, 2.11, 2.12, 2.16]}, "guest_off_its_site_Å": 0.07, "largest_move_of_a_host_atom_Å": 0.58, "the_cell's_moment_μB": 1, "moment_on_the_guest_μB": 0.33, "highest_filled_orbital": {"eV": 7.03, "percent_on_the_guest": 32}, "lowest_empty_orbital": {"eV": 8.54, "percent_on_the_guest": 29}}, "-2": {"nearest_atoms_Å": {"O": [2.17, 2.18, 2.2, 2.37], "Be": [2.6, 2.68, 2.69, 2.69, 2.69]}, "guest_off_its_site_Å": 0.12, "largest_move_of_a_host_atom_Å": 0.84, "the_cell's_moment_μB": 0, "highest_filled_orbital": {"eV": 6.6, "percent_on_the_guest": 33}, "lowest_empty_orbital": {"eV": 9.99, "percent_on_the_guest": 14}}}}, "DD-RSH-CAM": {"moments_and_shares": "Hirshfeld's and Voronoi's, in our DFT code", "nearest_atoms_of_the_replaced_atom_Å": {"O": [1.64, 1.64, 1.64, 1.65]}, "by_charge": {"+2": {"nearest_atoms_Å": {"O": [1.98, 1.98, 2.08, 2.1]}, "guest_off_its_site_Å": 0.08, "largest_move_of_a_host_atom_Å": 0.44, "the_cell's_moment_μB": 2, "moment_on_the_guest_μB": 0.14, "highest_filled_orbital": {"eV": -0.21, "percent_on_the_guest": 7}, "lowest_empty_orbital": {"eV": 3.23, "percent_on_the_guest": 13}}, "+1": {"nearest_atoms_Å": {"O": [1.99, 2.0, 2.01, 2.1]}, "guest_off_its_site_Å": 0.07, "largest_move_of_a_host_atom_Å": 0.38, "the_cell's_moment_μB": 1, "moment_on_the_guest_μB": 0.08, "highest_filled_orbital": {"eV": 0.03, "percent_on_the_guest": 8}, "lowest_empty_orbital": {"eV": 3.84, "percent_on_the_guest": 12}}, "0": {"nearest_atoms_Å": {"O": [2.03, 2.03, 2.03, 2.03]}, "guest_off_its_site_Å": 0.01, "largest_move_of_a_host_atom_Å": 0.39, "the_cell's_moment_μB": 0, "highest_filled_orbital": {"eV": 0.18, "percent_on_the_guest": 10}, "lowest_empty_orbital": {"eV": 10.89, "percent_on_the_guest": 27}}, "-1": {"nearest_atoms_Å": {"O": [2.1, 2.11, 2.12, 2.16]}, "guest_off_its_site_Å": 0.07, "largest_move_of_a_host_atom_Å": 0.57, "the_cell's_moment_μB": 1, "moment_on_the_guest_μB": 0.33, "highest_filled_orbital": {"eV": 7.84, "percent_on_the_guest": 34}, "lowest_empty_orbital": {"eV": 10.84, "percent_on_the_guest": 29}}, "-2": {"nearest_atoms_Å": {"O": [2.17, 2.17, 2.2, 2.39], "Be": [2.61, 2.7, 2.7, 2.7, 2.7]}, "guest_off_its_site_Å": 0.11, "largest_move_of_a_host_atom_Å": 0.85, "the_cell's_moment_μB": 0, "highest_filled_orbital": {"eV": 7.38, "percent_on_the_guest": 35}, "lowest_empty_orbital": {"eV": 12.17, "percent_on_the_guest": 12}}}}}, "structure": {"host": {"relaxed_in": "r²SCAN", "relaxed_by": "our DFT code", "cell": {"a": 2.691, "c": 4.371}, "sites": [["Be", "2b", "1/3", "2/3", 0], ["O", "2b", "1/3", "2/3", 0.3777]], "starting_structure": "a measured one from the Crystallography Open Database"}, "defect_in_r²SCAN": {"supercell_vectors_Å": [[6.727, 6.991, 0.0], [-2.691, 9.321, 0.0], [4.036, 2.33, 8.741]], "the_16_nearest_atoms_from_the_guest_by_charge_Å": {"+1": [["O", 1.68, -0.96, -0.54], ["O", -1.68, -0.96, -0.53], ["O", 0.0, 1.95, -0.54], ["O", -0.01, 0.01, 2.05], ["O", 0.0, 0.01, -2.52], ["Be", -1.44, -0.82, -2.15], ["Be", 1.44, -0.83, -2.15], ["Be", 0.0, 1.67, -2.15], ["Be", 1.41, -2.41, 0.08], ["Be", -2.8, 0.0, 0.09], ["Be", 2.8, -0.02, 0.08], ["Be", -1.43, -2.41, 0.09], ["Be", 1.39, 2.44, 0.08], ["Be", -1.38, 2.46, 0.08], ["Be", 1.43, -0.83, 2.35], ["Be", -1.44, -0.82, 2.36]], "0": [["O", -0.01, 0.0, 2.03], ["O", 1.66, -0.96, -0.68], ["O", -1.67, -0.96, -0.66], ["O", -0.01, 1.92, -0.67], ["O", 0.0, 0.0, -2.68], ["Be", 1.39, -2.39, -0.02], ["Be", 1.37, 2.41, -0.02], ["Be", 1.37, -0.8, 2.28], ["Be", -1.42, -0.81, -2.24], ["Be", 2.78, -0.03, -0.02], ["Be", -2.78, -0.01, -0.02], ["Be", -0.01, 1.6, 2.28], ["Be", -0.01, 1.64, -2.25], ["Be", -1.39, -0.79, 2.28], ["Be", -1.43, -2.39, -0.02], ["Be", 1.41, -0.82, -2.26]], "-1": [["O", -1.72, -0.98, -0.75], ["O", -0.02, 1.98, -0.76], ["O", 1.72, -1.0, -0.78], ["O", -0.02, 0.01, 2.18], ["Be", 1.36, -0.79, 2.23], ["Be", 1.38, -2.37, -0.07], ["Be", 1.35, 2.39, -0.08], ["Be", -0.01, 1.59, 2.24], ["Be", 2.75, -0.03, -0.07], ["Be", -1.39, -0.79, 2.24], ["O", -0.01, 0.01, -2.75], ["Be", -1.42, -2.37, -0.07], ["Be", -2.76, -0.01, -0.08], ["Be", -1.36, 2.41, -0.07], ["Be", -1.42, -0.81, -2.28], ["Be", -0.01, 1.64, -2.29]], "-2": [["O", -1.76, -0.98, -0.85], ["O", -0.04, 2.02, -0.85], ["O", 1.75, -1.01, -0.9], ["O", -0.05, 0.03, 2.38], ["Be", 1.32, -0.76, 2.13], ["Be", -1.4, -0.76, 2.16], ["Be", 1.35, -2.32, -0.13], ["Be", -0.03, 1.6, 2.17], ["Be", 2.7, -0.02, -0.12], ["Be", 1.31, 2.38, -0.13], ["Be", -1.43, -2.33, -0.13], ["Be", -2.76, 0.0, -0.14], ["Be", -1.37, 2.41, -0.13], ["O", -0.02, 0.02, -2.81], ["Be", -1.43, -0.79, -2.34], ["Be", 1.39, -0.8, -2.38]]}}}, "notes": {"on all the methods": ["Charges from +2 to −2 were calculated, in a supercell of 104 atoms whose images lie 9.7 Å apart. There, at one mean-value k-point, away from Γ, VASP relaxed 57 defect structures with PBEsol, and then, with r²SCAN, the best at each charge that the defect held. A relaxation stops, often at its first step in the second functional, once it is predicted to gain under 4 meV more in the first or 8 meV in the second (16 after its first step), and that gain is counted. One that runs out of steps may have up to 50 meV left. The size correction (after Kumagai and Oba) uses a static permittivity of 6.7 to 7.5 by axis. Of the structures in PBEsol, 36 began from random distortions, at charges of +2, +1, 0, −1 and −2, and one of these came to no usable end. Where PBEsol left other forms near the best there, the lowest few were relaxed in r²SCAN too. Last, two in PBEsol began from the best structure of a nearby charge. That stage found no clearly lower state that is counted.", "An electron that might trap itself beside it wasn't sought.", "Only the nearest neighbours are listed, so longer bonds may be left out.", "Every value leaves out spin–orbit coupling, which in r²SCAN hardly changes the host's gap.", "The host was relaxed with its symmetry kept. On a coarser k-mesh that both codes took, VASP's gap with the supercell's PAW files differs from our DFT code's in HSE06 by +0.000 eV (+0.0%), and in DD-RSH-CAM by −0.006 eV (−0.1%).", "DD-RSH-CAM's share of exact exchange comes from the electronic permittivity in r²SCAN, and wasn't made self-consistent. Fitted to the screening in the random-phase approximation on r²SCAN's bands, its inverse range is 1.55 Å⁻¹.", "The search can still miss a lower structure. In 91 settled defects of a random sample, twelve further random starting structures at each charge that they held lowered the least energy at some Fermi level by over 0.1 eV in 11, in r²SCAN's first supercell. The median of those falls was 0.4 eV (17% of the gap), and the largest 1.9 eV. Counting unstable charges too, 27 of 424 states fell by over 0.1 eV. This record's values include no such further random structures.", "To scale any error here, 0.1 eV is 1% of this crystal's gap in HSE06. The tests and other runs of ours that the methods' notes cite mostly used earlier builds of the programs."], "on r²SCAN": ["Aligned by the mean electrostatic potential, HSE06's valence-band top lies 0.89 eV below r²SCAN's, and its conduction-band bottom 0.10 eV above r²SCAN's, whose gap is 8.57 eV with the supercell's settings. Unless it is said below, a deep level stays put while those edges move, so its depth changes by that edge's shift.", "With r²SCAN, VASP also relaxed the states that are stable or nearly so in a larger supercell, of 224 atoms whose images lie 12.5 Å apart, and corrected them likewise. That changed their energies by −0.14 eV at +1, −0.10 eV at +1 with the hole trapped, −0.13 eV at 0, −0.19 eV at −1 and −0.29 eV at −2. The results include those changes, while the structures and the relaxation that follows a capture are the first cell's. Any other charge takes the change of the nearest one that was repeated without a trapped carrier. Counting from the valence-band top, the first cell alone gave (+1/0) at 1.07 eV; (0/−1) at 8.16 eV; (−1/−2) at 8.35 eV. A still larger cell might move the formation energy by up to as much again, either way.", "At the level (+1/0) the hole is localised on and around one O (one with 3 Be and 1 Cd neighbours). Its energy is taken from the orbital that it empties, in the distorted cell with that orbital filled, since r²SCAN would spread it out, and moves with the valence-band top from r²SCAN to HSE06.", "At a charge of 0, it has 4 O at 2.04 Å, where Be had 4 O at 1.64 Å. At a charge of −1, with one unpaired electron and 53% of the atoms' spin on one Cd and one O, it has 4 O at 2.12 to 2.18 Å, where Be had 4 O at 1.64 Å. At a charge of −2, it has 4 O at 2.19 to 2.38 Å and 1 Be at 2.62 Å, where Be had 4 O at 1.64 Å and 1 Be at 2.68 Å, and one O atom has moved 0.8 Å away from the defect's site. At a charge of +1 the defect has the localised hole. 42% of its orbital is on one O, with 19% on one Cd and 6% on another O nearby. The first O's 3 bonds to Be, of 1.61 Å, lengthen by 0.08 Å, and its bond to Cd, of 2.03 Å, lengthens by 0.02 Å.", "At a charge of −1 the defect can capture a hole from the valence-band top, which frees 8.10 eV. The atoms then move, by 1.2 amu^½ Å in mass-weighted distance, and give 1.28 eV to phonons, so the emission peaks at 6.81 eV. Of that relaxation, 0.42 eV is the correction for the cell's size, mostly for the ions' polarisation beyond it. The motion and its forces are only those within the cell. By the forces that set off that motion, the phonons' mean energy is 95 meV, and so the Huang–Rhys factor is 14. That makes the band 0.82 eV wide at half its height in the cold, and 0.84 eV at 300 K. The two states' parabolas cross 9.0 eV up, which is the classical barrier to capture without light. Any error in HSE06's gap passes into these energies. Stiff modes rule the phonons' mean energy, so the Huang–Rhys factor is a lower bound. The hole is taken from its band's edge, though by this method it first traps itself in this crystal, by 0.62 eV, which would lower the zero-phonon line by as much. In our tests of an earlier version of this method in GaN, emission peaks were 0.15 to 0.9 eV too low, or 4 to 26% of its gap.", "These further numbers aren't settled. A state at a charge of +2 isn't counted, since this method can't put a further, loosely held hole on the same footing as the trapped first one. If it is counted, then by r²SCAN's own states, at +2, +1, 0, −1 and −2, without the trapped one, (+2/+1) lies 0.17 eV above the valence-band top.", "By this method a hole also traps itself in the perfect crystal, by 0.62 eV, so no more than the rest of its depth binds it to the defect.", "O₂ is taken as no richer than at 1000 K and 1 bar, and all else is at 0 K.", "The supercell's shape and volume were held, and the strain around this Cd reaches its images, so the formation energies may be too high or too low.", "The charge −1 is stable by only 0.08 eV, which is within this method's error, so it may not be stable at all. HSE06 often makes so wide a gap too narrow, by a few tenths of an eV or, in the widest, by over 2 eV, so levels may lie further from one edge or both than is given, and one just inside the true gap may be missed. The edges' error also passes into the formation energies of charged states, and of those with a shallow or localised carrier.", "The chemical potentials rest on energies at 0 K in r²SCAN, by our DFT code, of the elements, the host and any competing phases, each relaxed within its symmetry and searched for lower magnetic states in small cells. Those phases were picked from lists of known and predicted crystals by earlier calculations and learned potentials' estimates, so one may have been missed. Unmeasured cells that seem to be only the host with a little of the guest weren't counted.", "The formation energy depends only on the difference between the two chemical potentials, and other pairs may give the same."], "on HSE06": ["Our DFT code then relaxed the perfect cell and six of the defect's structures in HSE06, on the same lattice. The perfect cell's atoms hardly moved. The valence-band top and the gap of 9.56 eV are HSE06's by our DFT code for the crystal's own cell, whose atoms were relaxed likewise, but on a k-mesh and with its symmetry kept. That hardly changed the gap.", "At each structure's end our DFT code searched for a lower electronic state, with the net spin free. The atoms were held in that search, so it can miss a state that is lower only once they have moved. For the states that count it found none more than 0.03 eV lower.", "With r²SCAN, VASP also relaxed the states that are stable or nearly so in a larger supercell, of 224 atoms whose images lie 12.5 Å apart, and corrected them likewise. That changed their energies by −0.10 eV at +1, −0.13 eV at 0, −0.19 eV at −1 and −0.29 eV at −2. HSE06 wasn't run in that cell, and its energies at those charges are given the same changes. Any other charge takes the change of the nearest one that was repeated without a trapped carrier. Where its own hole is spread and not trapped, that state takes the change of the one without it.", "As the Fermi level rises through the gap, the defect's charge goes from +1 to 0, then −1, then −2. (+1/0) lies 0.30 eV above the valence-band top and 9.27 eV below the conduction-band bottom. (0/−1) lies 8.07 eV above the valence-band top and 1.50 eV below the conduction-band bottom. (−1/−2) lies 8.15 eV above the valence-band top and 1.42 eV below the conduction-band bottom.", "Counting from the valence-band top, the study from r²SCAN's energies, in the same gap, has (+1/0) at 1.04 eV; (0/−1) at 8.10 eV; (−1/−2) at 8.25 eV. That study's energy at a charge of +1 isn't plain r²SCAN's, whose self-interaction tends to spread a carrier. The trapped hole's energy is taken from its orbital, as calculated in the same structure without that carrier.", "At a charge of 0, it has 4 O at 2.03 Å, where Be had 4 O at 1.64 Å. At a charge of +1, with one unpaired electron and 46% of the atoms' spin on one O, it has 4 O at 2.00 to 2.06 Å, where Be had 4 O at 1.64 Å. At a charge of −1, with one unpaired electron and 33% of the atoms' spin on one Cd, it has 4 O at 2.10 to 2.16 Å, where Be had 4 O at 1.64 Å. At a charge of −2, it has 4 O at 2.17 to 2.37 Å and 1 Be at 2.60 Å, where Be had 4 O at 1.64 Å and 1 Be at 2.68 Å, and one O atom has moved 0.8 Å away from the defect's site.", "The defect's own relaxation in HSE06 gained 0.09 eV at +2, 0.01 eV at +1, 0.01 eV at 0, 0.02 eV at −1 and 0.01 eV at −2. With self-interaction taken out, the study in r²SCAN traps a hole 1.04 eV from the valence-band top, at a charge of +1. Methods can differ by half an eV or more on such a carrier, even on one structure.", "At a charge of −1 the defect can capture a hole from the valence-band top, which frees 8.07 eV. The atoms then move, by 1.3 amu^½ Å in mass-weighted distance, and give 1.26 eV to phonons, so the emission peaks at 6.80 eV. Of that relaxation, 0.42 eV is the correction for the cell's size, mostly for the ions' polarisation beyond it. The motion and its forces are only those within the cell. By the forces that set off that motion, the phonons' mean energy is 97 meV, and so the Huang–Rhys factor is 13. That makes the band 0.82 eV wide at half its height in the cold, and 0.84 eV at 300 K. The two states' parabolas cross 9.2 eV up, which is the classical barrier to capture without light. Any error in HSE06's gap passes into these energies. Stiff modes rule the phonons' mean energy, so the Huang–Rhys factor is a lower bound. This hybrid's light, as it's calculated here, wasn't checked against measurement.", "The charge −1 is stable by only 0.04 eV, which is within this method's error, so it may not be stable at all. HSE06 often makes so wide a gap too narrow, by a few tenths of an eV or, in the widest, by over 2 eV, so levels may lie further from one edge or both than is given, and one just inside the true gap may be missed.", "The search can miss holes that are trapped on separate anions, and the hybrid was given a further start for them only where its notes say so, on one choice of atoms. So a state with several holes may lie lower than any here, by some tenths of an eV or more, which would move or add levels on the valence band's side."], "on DD-RSH-CAM": ["Our DFT code then relaxed the perfect cell and six of the defect's structures in DD-RSH-CAM, on the same lattice. The perfect cell's atoms hardly moved. The valence-band top and the gap of 11.66 eV are DD-RSH-CAM's by our DFT code for the crystal's own cell, whose atoms were relaxed likewise, but on a k-mesh and with its symmetry kept. That narrowed the gap by 0.01 eV. DD-RSH-CAM's share of exact exchange falls from 100% at short range to 34% at long range, which is the inverse of the crystal's electronic permittivity, and is half way between at 0.3 Å.", "At each structure's end our DFT code searched for a lower electronic state, with the net spin free. The atoms were held in that search, so it can miss a state that is lower only once they have moved. For the states that count it found none more than 0.03 eV lower.", "With r²SCAN, VASP also relaxed the states that are stable or nearly so in a larger supercell, of 224 atoms whose images lie 12.5 Å apart, and corrected them likewise. That changed their energies by −0.10 eV at +1, −0.13 eV at 0, −0.19 eV at −1 and −0.29 eV at −2. DD-RSH-CAM wasn't run in that cell, and its energies at those charges are given the same changes. Any other charge takes the change of the nearest one that was repeated without a trapped carrier. Where its own hole is spread and not trapped, that state takes the change of the one without it.", "As the Fermi level rises through the gap, the defect's charge goes from +2 to +1, then 0, then −1, then −2. (+2/+1) lies 0.80 eV above the valence-band top and 10.86 eV below the conduction-band bottom. (+1/0) lies 1.54 eV above the valence-band top and 10.13 eV below the conduction-band bottom. (0/−1) lies 9.65 eV above the valence-band top and 2.01 eV below the conduction-band bottom. (−1/−2) lies 9.69 eV above the valence-band top and 1.97 eV below the conduction-band bottom.", "Counting from the valence-band top, the study from r²SCAN's energies, in HSE06's gap of 9.6 eV, has (+1/0) at 1.04 eV; (0/−1) at 8.10 eV; (−1/−2) at 8.25 eV. That puts (+1/0) 8.53 eV, (0/−1) 1.47 eV and (−1/−2) 1.32 eV below HSE06's conduction-band bottom. That study's energy at a charge of +1 isn't plain r²SCAN's, whose self-interaction tends to spread a carrier. The trapped hole's energy is taken from its orbital, as calculated in the same structure without that carrier.", "At a charge of 0, it has 4 O at 2.03 Å, where Be had 4 O at 1.64 Å. At a charge of +1, with one unpaired electron and 67% of the atoms' spin on one O, it has 4 O at 1.99 to 2.10 Å, where Be had 4 O at 1.64 Å. At a charge of −1, with one unpaired electron and 33% of the atoms' spin on one Cd, it has 4 O at 2.10 to 2.16 Å, where Be had 4 O at 1.64 Å. At a charge of +2, with two unpaired electrons and 67% of the atoms' spin on two O, it has 4 O at 1.98 to 2.10 Å, where Be had 4 O at 1.64 Å. At a charge of −2, it has 4 O at 2.17 to 2.39 Å and 1 Be at 2.61 Å, where Be had 4 O at 1.64 Å and 1 Be at 2.68 Å, and one O atom has moved 0.8 Å away from the defect's site.", "The defect's own relaxation in DD-RSH-CAM gained 0.42 eV at +2, 0.34 eV at +1, 0.02 eV at 0, 0.02 eV at −1 and 0.03 eV at −2. With self-interaction taken out, the study in r²SCAN traps a hole 1.04 eV from the valence-band top, at a charge of +1. Methods can differ by half an eV or more on such a carrier, even on one structure.", "At a charge of −1 the defect can capture a hole from the valence-band top, which frees 9.65 eV. The atoms then move, by 1.3 amu^½ Å in mass-weighted distance, and give 1.32 eV to phonons, so the emission peaks at 8.33 eV. Of that relaxation, 0.43 eV is the correction for the cell's size, mostly for the ions' polarisation beyond it. The motion and its forces are only those within the cell. By the forces that set off that motion, the phonons' mean energy is 99 meV, and so the Huang–Rhys factor is 13. That makes the band 0.85 eV wide at half its height in the cold, and 0.87 eV at 300 K. The two states' parabolas cross 13.1 eV up, which is the classical barrier to capture without light. Any error in DD-RSH-CAM's gap passes into these energies. Stiff modes rule the phonons' mean energy, so the Huang–Rhys factor is a lower bound. This hybrid's light, as it's calculated here, wasn't checked against measurement.", "The charge −1 is stable by only 0.02 eV, which is within this method's error, so it may not be stable at all. In our tests on oxides of Zn, Cd or main-group metals, DD-RSH-CAM's gap was usually wider than the measured one, in nine of them by 0.7 eV on average. So this gap may be too wide, and levels may lie nearer one edge or both than is given.", "The search can miss holes that are trapped on separate anions, and the hybrid was given a further start for them only where its notes say so, on one choice of atoms. So a state with several holes may lie lower than any here, by some tenths of an eV or more, which would move or add levels on the valence band's side."]}, "run_times": ["HSE06 single point, with a search for lower states, in our DFT code, 2 runs (104 atoms): 121 to 123 s each on 8 vCPUs (AMD EPYC, Intel Xeon).", "HSE06 relaxation, with a search for lower states, in our DFT code, 7 runs (104 atoms): 61 to 1,713 s each on 8 vCPUs (AMD EPYC, Intel Xeon).", "HSE06 band edges of the host in our DFT code, 2 runs (4 atoms): 5 to 6 s each on 16 vCPUs (AMD EPYC).", "HSE06 relaxation of the host's own cell in our DFT code (4 atoms): 7 s on 8 vCPUs (AMD EPYC).", "DD-RSH-CAM single point, with a search for lower states, in our DFT code, 2 runs (104 atoms): 230 to 329 s each on 8 vCPUs (AMD EPYC, Intel Xeon).", "DD-RSH-CAM relaxation, with a search for lower states, in our DFT code, 7 runs (104 atoms): 119 to 4,124 s each on 8 vCPUs (AMD EPYC, Intel Xeon).", "DD-RSH-CAM band edges of the host in our DFT code (4 atoms): 6 s on 16 vCPUs (AMD EPYC).", "DD-RSH-CAM relaxation of the host's own cell in our DFT code (4 atoms): 14 s on 8 vCPUs (AMD EPYC).", "DD-RSH-CAM band edges of the host in our DFT code (4 atoms): 28 s on 8 vCPUs (Intel Xeon).", "HSE06 single point of a reference in our DFT code, 2 runs (2 atoms): 10 to 36 s each on 8 vCPUs (AMD EPYC).", "r²SCAN single point, with a search for lower states, in our DFT code, 5 runs (104 atoms): 57 to 165 s each on 8 vCPUs (Intel Xeon).", "r²SCAN single point of a reference in our DFT code, 2 runs (2 atoms): 3 s each on 8 vCPUs (AMD EPYC).", "G₀W₀ of the host in our DFT code (4 atoms): 12 s on 16 vCPUs (Intel Xeon).", "G₀W₀ of a doped supercell in our DFT code, 2 runs (104 atoms): 69 to 71 s each on 16 vCPUs (Intel Xeon)."]}